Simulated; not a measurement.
{"formula": "ZnB2C8N8", "space_group": "P-3m1", "property": "lattice thermal conductivity", "of": {"temperature_K": 300}, "method": {"name": "the phonons' Boltzmann equation with three-phonon, four-phonon and isotope scattering, and wave-like tunnelling between branches, on forces from r²SCAN+rVV10", "program": "The DFT code, phono3py 4.13 and FourPhonon 1.3, with our own scripts for the force constants", "known_error": "In our tests near 300 K, some in PBEsol, crystals that were too anharmonic for this method or had imaginary modes came out at 0.3 to 4 times the measured value."}, "notes": ["The crystal is taken as perfectly ordered, and any mixing of its elements on one kind of site, as in a solid solution, would usually lower the conductivity, and greatly if their masses differ widely.", "An element's sites are numbered in the order in which the structure lists them.", "Wavevectors q are in the reciprocal axes of the conventional cell.", "The remaining notes are on the crystal's structure and ground state.", "The gap in r²SCAN+rVV10 is typically 20 to 30% too narrow, by our tests."], "caution": "Some of these results are doubtful; see the notes after them.", "values": {"conductivity_W_per_m_K": null}, "structure": {"cell": {"a": 7.463, "c": 5.876}, "sites": [["Zn", "1a", 0, 0, 0], ["B", "2d", "1/3", "2/3", 0.3631], ["C", "2d", "1/3", "2/3", 0.6319], ["C", "6i", 0.2181, 0.7819, 0.2711], ["N", "2d", "1/3", "2/3", 0.828], ["N", "6i", 0.1347, 0.8653, 0.2042]], "relaxed_in": "r²SCAN+rVV10", "starting_structure": "a calculated one from the Materials Project"}, "ground_state": {"method": "r²SCAN+rVV10", "program": "dft", "energy_above_hull_meV_per_atom": 556, "magnetic_order": "none"}, "notes_on_the_results": {"notes": ["The conductivity isn't settled, since the calculation gives its phonons a mean width of 31.7% of their frequencies, counting none as over 100%, which is too wide for the method, whose limit is 8%. That width may be the method's error, since the crystal has stiff bonds, with phonons up to 2341 cm⁻¹, and where such bonds swing, as in a molecular ion, this method can overstate four-phonon scattering. Without four-phonon scattering, whose calculated rates are unsure once they are so high, the mean width would be 2.4%. The fitted force constants give no imaginary phonon.", "Much of the heat would pass by tunnelling between modes, which this method overestimates in a crystal of weakly bound layers, chains or molecules. The solution itself came to 1.58 W/(m K), as a mean over directions. That and the figures below may be far off, and count as no values. In our tests, crystals that were too anharmonic mostly came out at 0.4 to 0.9 times their measured conductivities, but CuI at 4 times. The force constants were fitted to the forces in 74 randomly displaced supercells, with Born charges found by perturbation theory with r²SCAN.", "By direction, the solution came to 1.34 W/(m K) in the plane of a and b, and 2.06 along c. The lowest isn't settled, since much of it is tunnelling between modes, which this method overestimates across weakly bound layers or chains.", "The heat capacity is 1.81 MJ/(m³ K). In displacements as large as classical thermal motion's, the cubic forces are 15% of the harmonic ones. The strongest bonds set that figure, which says little of a loosely held atom. Over all the modes, most of which carry little heat, the phonons' widths are on average 31.7% of their frequencies, and would be 2.4% without four-phonon scattering. Four-phonon collisions make 73% of the scattering of those that carry the heat.", "Half of the heat is carried by phonons below 37 cm⁻¹, and nine tenths below 165, in a spectrum that reaches 2341 and whose widest gap runs from 972 to 2302. Half is carried by free paths of over 4.3 nm, in modes that hold 0.52% of the heat capacity. Half is carried by phonons that are faster than 2.4 km/s, and half by those that live longer than 1.5 ps. These medians follow whichever modes still carry the heat, so more scattering can raise them.", "By frequency, in steps of 25 cm⁻¹ from zero, the shares of the heat are 23, 40, 10, 5, 2, 6, 5, 2 and 2%, with 3% above 225. By branch, counted from the lowest at each wavevector, the first 6 carry 20, 30, 25, 2, 1 and 1%, and the other 51 together 22%.", "These are the 8 modes with the largest shares of the heat on this mesh of 343 wavevectors, each with its number of equivalent wavevectors, its frequency, speed and lifetime, and their joint share: branch 2 at q = (1/7, 0, 0), ×6, 17 cm⁻¹, 2.4 km/s, 18 ps, 12.1%; branch 3 at q = (1/7, 0, 0), ×6, 36 cm⁻¹, 4.4 km/s, 4.2 ps, 9.4%; branch 1 at q = (1/7, 0, 0), ×6, 14 cm⁻¹, 2.4 km/s, 11 ps, 7.2%; branch 3 at q = (0, 0, 1/7), ×2, 34 cm⁻¹, 4.0 km/s, 6.7 ps, 5.2%; branch 2 at q = (0, 1/7, 1/7), ×6, 30 cm⁻¹, 2.8 km/s, 3.3 ps, 2.9%; branch 3 at q = (1/7, 0, 1/7), ×6, 43 cm⁻¹, 3.8 km/s, 1.5 ps, 2.4%; branch 2 at q = (1/7, 0, 1/7), ×6, 30 cm⁻¹, 2.6 km/s, 2.7 ps, 2.1%; branch 2 at q = (1/7, 1/7, 0), ×6, 35 cm⁻¹, 2.8 km/s, 2.8 ps, 2.1%. The modes nearest Γ also stand for the longer waves that the mesh misses, so their shares, and those of the lowest frequencies, depend on the mesh. The four-phonon rates are sampled at random, so the lifetime and share of a mode that is scattered mostly that way can be far off.", "It would be 106% higher without four-phonon scattering, the same with one isotope of each element, and the same by relaxation times. Tunnelling between modes gives 77% of it, or 1.2 W/(m K), which is left out of the shares of the heat above. Our own correction for the longest sound waves, which phono3py's mesh samples poorly, gives 4% of the conductivity. In grains of 100 nm, whose walls scatter every phonon, it is 1.54 W/(m K), or 97% as much. That includes 1.2 W/(m K) of tunnelling, which was calculated again with the walls' scattering added to the modes' widths. Of the heat in those grains, tunnelling aside, half is carried below 42 cm⁻¹ and nine tenths below 169, and the lowest three branches carry 71%. Tunnelling isn't calculated again for the mean values without four-phonon scattering and with one isotope of each element, but is held at 1.2 W/(m K).", "By the fitted force constants, the lowest optical mode at Γ is 68 cm⁻¹, moving the atoms mostly perpendicular to c, with 75% of its kinetic energy on N (75% on N2) and 25% on C (25% on C2); and the lowest mode of the waves that double the cell, at L, is 40 cm⁻¹, with 49% of its kinetic energy on N (26% on N2 and 23% on N1), 28% on Zn and 21% on C (12% on C1). A mode can be low because its atoms are heavy, so these shares needn't show which atom is held most loosely.", "At 300 K its phonons are strongly damped. Heat then also shifts their frequencies, which is left out, and can change the value by a third or more. The widths and the four-phonon share may be too high, and the conductivity too low, since the crystal has stiff bonds, with phonons up to 2341 cm⁻¹, and where such bonds swing, as in a molecular ion, this method can overstate four-phonon scattering.", "A separate calculation of its harmonic spectrum, by frozen waves, found no imaginary mode at its own wavevectors."]}, "run_times": {"this_property": ["Drawing of randomly displaced supercells: 2 s on 4 vCPUs (AMD EPYC).", "r²SCAN+rVV10 single point, 37 runs: from 8 s (57 atoms, 3 k-points) to 66 s (95 atoms, 4 k-points) on 4 vCPUs, summing to 13 min.", "r²SCAN+rVV10 single point, 36 runs: from 6 s (76 atoms, 2 k-points) to 18 s (95 atoms, 2×2×2 k-mesh) on 16 vCPUs, summing to 6.1 min.", "r²SCAN+rVV10 single point, 5 runs (95 atoms, 6 k-points): 3 s each on one H100 GPU, summing to 16 s.", "r²SCAN DFPT permittivity and Born charges with their ground state (19 atoms, 36 k-points, further k-points of its own for the field's response): 49 s on 4 vCPUs (AMD EPYC 7R43).", "phono3py and FourPhonon, phonon Boltzmann transport with three-phonon scattering and randomly sampled four-phonon processes, after a fit of force constants to given forces (19 atoms, 343 three-phonon q-points): 3.0 min on 16 vCPUs (AMD EPYC).", "Together these used 3.4 vCPU-hours and 16 s of an H100."]}}